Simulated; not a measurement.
{"formula": "C15H14O5S", "space_group": "P-1", "property": "spin–orbit splittings at the band edges", "method": {"name": "r²SCAN with spin–orbit coupling", "program": "dft", "known_error": "In our tests on 11 semiconductors with no atom heavier than tellurium, r²SCAN's split-off energies were typically 5% under the measured ones (in Carrier and Wei, arXiv:cond-mat/0403409), while its gaps are usually too narrow, and its spin splittings have had only one test against measurement (Sakano et al., arXiv:1205.3005)."}, "notes": ["The bands, and so the gap, were made self-consistent with spin–orbit coupling, with no atom moved.", "The crystal has an inversion, which with time reversal keeps every level twofold, so no band's spins are split.", "Coordinates of k are in the reciprocal axes of the conventional cell.", "The remaining notes are on the crystal's structure and ground state.", "In a crystal of molecules, the gap in r²SCAN+rVV10 was typically 35 to 45% narrower than by G₀W₀ in our tests."], "caution": "The crystal's structure or ground state is in some doubt; see the notes after the results.", "structure": {"cell": {"a": 7.682, "b": 8.653, "c": 11.069, "alpha": 98.67, "beta": 103.93, "gamma": 105.7}, "sites": [["C", "2i", 0.0188, 0.2969, 0.0953], ["C", "2i", 0.0407, 0.5838, 0.7123], ["C", "2i", 0.0658, 0.3428, 0.2286], ["C", "2i", 0.1403, 0.675, 0.9784], ["C", "2i", 0.1384, 0.2209, 0.0339], ["C", "2i", 0.1733, 0.0146, 0.3798], ["C", "2i", 0.1979, 0.5569, 0.7884], ["C", "2i", 0.2552, 0.9174, 0.461], ["C", "2i", 0.2502, 0.603, 0.9214], ["C", "2i", 0.2961, 0.7804, 0.4067], ["C", "2i", 0.2934, 0.9673, 0.5934], ["C", "2i", 0.3727, 0.6909, 0.4857], ["C", "2i", 0.3724, 0.879, 0.6739], ["C", "2i", 0.3483, 0.0391, 0.8577], ["C", "2i", 0.4082, 0.739, 0.6167], ["H", "2i", 0.0027, 0.5484, 0.6091], ["H", "2i", 0.0677, 0.1679, 0.9324], ["H", "2i", 0.1448, 0.1206, 0.4317], ["H", "2i", 0.178, 0.7109, 0.0819], ["H", "2i", 0.1877, 0.3201, 0.2861], ["H", "2i", 0.1721, 0.1261, 0.0811], ["H", "2i", 0.2669, 0.7451, 0.3041], ["H", "2i", 0.2732, 0.3146, 0.0452], ["H", "2i", 0.1949, 0.0044, 0.8171], ["H", "2i", 0.2639, 0.0768, 0.6322], ["H", "2i", 0.3739, 0.5828, 0.9789], ["H", "2i", 0.404, 0.5823, 0.4474], ["H", "2i", 0.3831, 0.0424, 0.9593], ["H", "2i", 0.4171, 0.1597, 0.8428], ["O", "2i", 0.1372, 0.9846, 0.2637], ["O", "2i", 0.2331, 0.383, 0.5879], ["O", "2i", 0.4169, 0.9161, 0.802], ["O", "2i", 0.4687, 0.4231, 0.7977], ["O", "2i", 0.4866, 0.6497, 0.6961], ["S", "2i", 0.3427, 0.4824, 0.7133]], "relaxed_in": "r²SCAN+rVV10", "starting_structure": "a measured one from the Crystallography Open Database"}, "values": {"r²SCAN_gap_without_the_coupling_eV": 2.73, "r²SCAN_gap_with_the_coupling_eV": 2.73, "valence_top_at": "zone-boundary point k = (−0.5, 0.5, 0.5)", "conduction_bottom_at": "zone-boundary point k = (0.5, −0.5, 0)", "valence_spin_splitting_meV": 0, "valence_spin_splitting_coefficient_α_eV_Å": 0, "conduction_spin_splitting_meV": 0, "conduction_spin_splitting_coefficient_α_eV_Å": 0}, "ground_state": {"method": "r²SCAN+rVV10", "program": "dft", "energy_above_hull_meV_per_atom": 246, "magnetic_order": "none"}, "notes_on_the_results": {"notes": ["Without the coupling, neither edge is a threefold level that lies clear of the other bands, so no split-off energy is given.", "The remaining notes are on the crystal's structure and ground state.", "The crystal's relaxation moved far from the starting structure.", "Its volume ends 7% smaller than in the measured structure from which it began. The calculation leaves out thermal and zero-point expansion."]}, "run_times": {"this_property": ["r²SCAN single point, 2 runs (70 atoms): 13 s (18 k-points) and 52 s (60 k-points) on 16 vCPUs (Intel Xeon).", "r²SCAN single point with band energies, 2 runs (70 atoms, 18 k-points): 17 s (bands at 60 k-points) and 84 s (bands at 78 k-points) on 16 vCPUs.", "r²SCAN+SOC single point with band energies (70 atoms, 18 k-points, with a search for the band edges over many further k-points): 27 s on 16 vCPUs (AMD EPYC).", "Together these used 51 vCPU-minutes."]}}